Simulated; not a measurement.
{"material": "amorphous SiO₂/largely crystalline HfO₂ with an oxide layer of 75% Ta and 25% B", "family": "dipole layers between amorphous silica and largely crystalline hafnia", "design": {"dopant": "Ta", "codopant": "B", "share": 25}, "added_cations_1e14_per_cm2": {"B": 1.81, "Ta": 5.44}, "method": "Learned potentials made this structure. NEP89 quenched the two films, and PET-MAD relaxed them, and then, with every mass set to 25 u, melted the middle of the stack at 5000 K, held it at 3200 K for 4.5 ps, cooled it to 1400 K in 9 ps and then to 100 K, and relaxed it. r²SCAN at 500 eV (PAW, Γ point, dipole correction) then relaxed it for up to 12 steps, towards 0.12 eV/Å. Atoms tagged 0 stayed where the potentials put them, and those tagged 2 moved as one body. The undoped stacks' and crystalline oxides' values were calculated beforehand in the DFT code, with the same PAW files. A threshold shift is the vacuum step of a blank, which is the same stack with a layer of HfO₂, less this stack's.", "check_against_measurements": "This method missed its check: for six elements, differences between mean shifts were 0.32 V off, where 0.25 was allowed and predicting no change gives 0.44. That supports a large change's direction, and not its size. The other quantities are unchecked.", "limits": "There is no silicon channel, gate metal or fixed charge, and the layer was put at the interface by hand. The potentials have no explicit long-range electrostatics. PET-MAD's energies favour large dipoles more than r²SCAN's do, so it probably exaggerates differences between layers. The slab's free faces can set its gap. The melt's height is fixed by an assumed volume for each oxide, which the added thickness mostly repeats.", "note": "This is one small glass. Its step scatters from glass to glass by 0.6 to 1.2 V, depending on the layer, so only the mean of many is a prediction. A state's shares are as the DFT code divides it among the atoms, and another division would give other shares.", "zero_of_the_shifts": "The blank only adds HfO₂ to HfO₂, which should shift nothing, yet its vacuum step lies 0.26 ± 0.05 V from that of the stack with no layer, for an unknown cause. So the zero of these shifts is unsure by about that much, and those from the blank were mostly more negative than the measured ones. This layer's mean shift is negative from the blank and positive from the stack with no layer, so the calculation doesn't show which way it moves a threshold.", "threshold_shift_of_all_cells_V": {"mean": -0.189, "standard_error": 0.071, "cells": 127, "mean_from_the_stack_with_no_layer": 0.075}, "r2SCAN": {"vacuum_step_hafnia_less_silica_eV": -0.312, "slab_gap_eV": 3.692, "highest_filled_state_shares": {"O": 0.95, "Si": 0.0, "Hf": 0.05, "B": 0.0, "Ta": 0.0}, "lowest_empty_state_shares": {"O": 0.35, "Si": 0.0, "Hf": 0.1, "B": 0.0, "Ta": 0.54}, "threshold_shift_V": -1.311, "largest_force_left_eV_per_angstrom": 0.076, "dopants": {"B": {"effective_coordination_number": 2.99, "oxygen_bond_angstrom": 1.363, "share_of_its_oxygens_on_Si": 0.5, "share_of_its_oxygens_on_Hf": 0.17}, "Ta": {"effective_coordination_number": 4.84, "oxygen_bond_angstrom": 1.923, "share_of_its_oxygens_on_Si": 0.29, "share_of_its_oxygens_on_Hf": 0.61}}, "Si_O_Si_bridges": 42, "oxygens_on_one_Si": 12, "O_O_bonds": 0}, "structure_from_the_learned_potentials": {"cell_angstrom": [10.5, 10.5, 29.0], "elements": "O Si O Si O O O Si Si Si Si O O O O O O O Si O O O O O O O O Si Si O O O Si Si Si Si O O O O O Si O Si Si O O Si O O O Si Si Si O O Si O O O O O O O O O O Si Si O O Si O O O O Hf O Hf O Hf O O O O O O O Hf O O O O Hf O Hf Hf Hf Hf Hf O O O O O O O O Hf Hf O O O O O O O O Hf Hf O O Hf O Hf O O Hf O Hf O Hf O O Hf O Hf O Hf Hf O Hf O O O O B O Ta Ta O O O O Ta Ta O B O O O O Ta O O O Ta O O O", "tags": "11100011011101111000110011011101001011001111000111100000000100000100000112211211111112122112122122112222121111211122211212222222211211212212112211111111111111111111111111", "positions_angstrom": [[8.105, 3.288, 19.462], [3.575, 1.865, 13.128], [6.066, 2.367, 9.554], [8.991, 2.382, 6.143], [5.299, 9.043, 7.042], [9.316, 6.219, 5.057], [5.88, 7.796, 18.25], [9.48, 1.871, 10.801], [4.609, 7.704, 7.625], [0.627, 9.789, 10.65], [4.985, 2.529, 10.76], [1.949, 10.376, 9.975], [9.418, 9.768, 7.404], [10.329, 0.583, 11.181], [7.281, 5.263, 9.697], [2.671, 0.596, 12.721], [4.2, 5.267, 9.364], [3.86, 3.095, 7.93], [1.38, 1.75, 6.502], [6.755, 5.609, 5.049], [2.835, 3.337, 12.793], [4.408, 7.753, 9.262], [10.026, 8.776, 5.056], [5.055, 3.831, 5.79], [5.381, 4.024, 11.26], [8.306, 1.254, 9.92], [8.08, 2.36, 7.496], [4.285, 6.554, 10.364], [0.31, 4.445, 9.937], [3.072, 6.369, 11.474], [10.437, 7.407, 7.254], [9.021, 2.622, 12.137], [5.292, 5.45, 5.723], [2.692, 6.386, 6.074], [2.756, 1.014, 9.197], [8.342, 5.941, 8.682], [5.65, 6.546, 11.238], [9.831, 5.556, 9.306], [0.071, 2.704, 6.415], [8.96, 0.892, 5.438], [1.821, 4.322, 9.393], [1.656, 9.944, 13.264], [10.211, 2.959, 9.857], [6.231, 9.331, 14.865], [9.948, 10.167, 5.906], [8.339, 5.241, 7.242], [8.464, 3.611, 5.224], [7.301, 1.654, 8.756], [7.276, 8.126, 14.73], [1.058, 9.063, 12.025], [4.923, 1.762, 12.206], [4.161, 2.634, 6.408], [5.199, 0.071, 7.557], [8.218, 5.172, 5.623], [0.951, 0.298, 5.903], [2.693, 2.35, 5.736], [10.4, 7.28, 5.624], [2.547, 5.174, 7.167], [3.906, 0.121, 8.535], [10.326, 8.786, 9.653], [8.208, 7.57, 8.523], [5.4, 6.366, 7.09], [3.919, 6.022, 5.04], [6.625, 0.3, 8.264], [1.715, 1.569, 8.065], [3.476, 2.126, 10.186], [4.995, 1.237, 6.431], [9.597, 8.398, 8.254], [3.162, 4.442, 8.495], [3.12, 7.67, 6.968], [1.366, 6.71, 5.222], [6.528, 5.178, 11.148], [10.23, 7.697, 15.38], [1.841, 9.682, 23.956], [1.842, 6.184, 23.961], [7.684, 0.729, 19.326], [1.718, 6.026, 18.75], [1.839, 2.682, 23.957], [3.133, 0.246, 17.981], [0.003, 4.552, 18.232], [1.339, 2.784, 18.062], [5.605, 9.366, 20.293], [1.99, 1.226, 19.139], [10.161, 1.45, 17.851], [2.478, 4.087, 19.096], [4.246, 4.434, 21.947], [0.545, 0.231, 14.109], [9.496, 4.44, 21.946], [2.992, 7.933, 23.532], [3.185, 8.906, 18.668], [3.834, 6.161, 18.106], [9.499, 7.932, 21.947], [1.846, 5.647, 16.686], [2.988, 0.932, 23.529], [6.767, 0.935, 22.143], [6.761, 6.032, 18.014], [0.406, 9.682, 22.427], [5.657, 6.184, 22.431], [4.344, 7.768, 19.799], [9.642, 7.846, 19.646], [9.492, 0.939, 21.944], [1.521, 4.434, 22.142], [9.532, 9.686, 23.895], [9.53, 2.687, 23.897], [3.789, 4.001, 15.502], [9.534, 6.184, 23.903], [8.392, 8.756, 18.319], [0.227, 6.085, 20.341], [8.601, 8.347, 16.21], [6.382, 2.35, 18.772], [6.771, 4.435, 22.141], [9.182, 2.128, 14.768], [2.938, 6.35, 20.323], [3.801, 1.785, 14.741], [4.242, 0.934, 21.947], [7.093, 6.184, 23.96], [4.283, 9.685, 23.905], [8.983, 10.455, 15.974], [4.291, 4.582, 19.864], [8.238, 0.934, 23.529], [10.382, 9.685, 20.195], [4.283, 6.182, 23.9], [8.242, 7.933, 23.531], [1.526, 7.933, 22.141], [2.988, 4.432, 23.531], [7.09, 2.686, 23.958], [6.773, 7.932, 22.143], [5.653, 2.685, 22.431], [7.092, 9.683, 23.957], [9.634, 0.983, 19.722], [8.326, 6.052, 19.509], [5.654, 9.683, 22.432], [5.238, 2.816, 20.34], [5.142, 0.72, 18.315], [0.403, 2.684, 22.428], [5.756, 4.268, 18.342], [8.24, 4.434, 23.53], [1.517, 0.933, 22.14], [10.454, 5.873, 15.924], [0.405, 6.185, 22.431], [0.366, 7.435, 18.188], [6.516, 9.712, 18.553], [4.248, 7.94, 21.95], [4.28, 2.684, 23.899], [6.872, 2.889, 14.295], [1.678, 0.068, 16.562], [3.593, 2.669, 15.784], [5.601, 6.121, 20.258], [8.37, 3.679, 13.566], [3.916, 5.73, 16.226], [5.756, 5.877, 16.247], [0.082, 2.785, 20.234], [9.356, 4.808, 14.637], [6.98, 2.148, 16.849], [2.081, 5.059, 12.524], [7.56, 1.297, 15.344], [0.93, 2.718, 16.036], [3.57, 8.338, 14.529], [3.275, 2.268, 17.045], [7.574, 4.96, 12.353], [6.535, 9.859, 16.411], [1.384, 5.617, 14.049], [0.217, 0.986, 15.837], [3.638, 7.036, 14.927], [8.464, 6.371, 16.847], [4.683, 9.113, 14.519], [9.438, 4.49, 19.864], [0.521, 4.827, 11.527], [2.385, 8.824, 14.155], [6.694, 0.167, 14.056]]}, "structure_after_r2SCAN": {"cell_angstrom": [10.5, 10.5, 29.0], "elements": "O Si O Si O O O Si Si Si Si O O O O O O O Si O O O O O O O O Si Si O O O Si Si Si Si O O O O O Si O Si Si O O Si O O O Si Si Si O O Si O O O O O O O O O O Si Si O O Si O O O O Hf O Hf O Hf O O O O O O O Hf O O O O Hf O Hf Hf Hf Hf Hf O O O O O O O O Hf Hf O O O O O O O O Hf Hf O O Hf O Hf O O Hf O Hf O Hf O O Hf O Hf O Hf Hf O Hf O O O O B O Ta Ta O O O O Ta Ta O B O O O O Ta O O O Ta O O O", "tags": "11100011011101111000110011011101001011001111000111100000000100000100000112211211111112122112122122112222121111211122211212222222211211212212112211111111111111111111111111", "positions_angstrom": [[8.333, 3.492, 19.357], [3.672, 1.857, 13.071], [6.07, 2.402, 9.5], [8.991, 2.382, 6.143], [5.299, 9.043, 7.042], [9.316, 6.219, 5.057], [6.167, 7.938, 18.155], [9.502, 1.862, 10.775], [4.609, 7.704, 7.625], [0.642, 9.773, 10.658], [5.012, 2.543, 10.724], [1.945, 10.376, 9.96], [9.418, 9.768, 7.404], [10.327, 0.562, 11.167], [7.278, 5.261, 9.683], [2.806, 0.567, 12.649], [4.216, 5.274, 9.336], [3.86, 3.095, 7.93], [1.38, 1.75, 6.502], [6.755, 5.609, 5.049], [2.897, 3.3, 12.716], [4.416, 7.757, 9.255], [10.026, 8.776, 5.056], [5.055, 3.831, 5.79], [5.39, 4.04, 11.232], [8.298, 1.262, 9.92], [8.08, 2.36, 7.496], [4.299, 6.553, 10.352], [0.313, 4.431, 9.948], [3.087, 6.362, 11.441], [10.437, 7.407, 7.254], [9.066, 2.653, 12.084], [5.292, 5.45, 5.723], [2.692, 6.386, 6.074], [2.759, 1.015, 9.198], [8.342, 5.941, 8.682], [5.669, 6.554, 11.218], [9.83, 5.537, 9.307], [0.071, 2.704, 6.415], [8.96, 0.892, 5.438], [1.832, 4.336, 9.407], [1.807, 9.922, 13.238], [10.245, 2.933, 9.814], [6.446, 9.368, 14.854], [9.948, 10.167, 5.906], [8.339, 5.241, 7.242], [8.464, 3.611, 5.224], [7.304, 1.654, 8.75], [7.507, 8.171, 14.77], [1.126, 9.063, 12.022], [5.018, 1.754, 12.146], [4.161, 2.634, 6.408], [5.199, 0.071, 7.557], [8.218, 5.172, 5.623], [0.951, 0.298, 5.903], [2.693, 2.35, 5.736], [10.4, 7.28, 5.624], [2.547, 5.174, 7.167], [3.906, 0.121, 8.535], [10.344, 8.768, 9.649], [8.208, 7.57, 8.523], [5.4, 6.366, 7.09], [3.919, 6.022, 5.04], [6.625, 0.3, 8.264], [1.715, 1.569, 8.065], [3.494, 2.132, 10.171], [4.995, 1.237, 6.431], [9.597, 8.398, 8.254], [3.162, 4.442, 8.495], [3.12, 7.67, 6.968], [1.366, 6.71, 5.222], [6.548, 5.185, 11.149], [10.486, 7.635, 15.334], [2.136, 9.808, 23.867], [2.137, 6.31, 23.871], [7.975, 0.871, 19.267], [2.009, 6.189, 18.642], [2.134, 2.808, 23.868], [3.377, 0.367, 17.928], [0.228, 4.696, 18.096], [1.584, 2.917, 17.985], [5.908, 9.484, 20.211], [2.226, 1.353, 19.07], [10.404, 1.555, 17.768], [2.728, 4.227, 18.993], [4.541, 4.56, 21.858], [0.739, 0.234, 14.103], [9.79, 4.566, 21.857], [3.287, 8.059, 23.443], [3.441, 9.034, 18.622], [4.089, 6.326, 17.985], [9.794, 8.058, 21.858], [2.112, 5.718, 16.593], [3.283, 1.058, 23.44], [7.062, 1.061, 22.054], [6.985, 6.134, 17.997], [0.701, 9.808, 22.338], [5.952, 6.31, 22.342], [4.633, 7.904, 19.709], [9.922, 7.972, 19.574], [9.787, 1.065, 21.855], [1.816, 4.56, 22.053], [9.827, 9.812, 23.806], [9.825, 2.812, 23.808], [4.073, 4.055, 15.401], [9.829, 6.31, 23.813], [8.676, 8.877, 18.248], [0.526, 6.2, 20.241], [8.915, 8.374, 16.167], [6.642, 2.478, 18.697], [7.066, 4.561, 22.052], [9.354, 2.15, 14.69], [3.237, 6.465, 20.227], [3.922, 1.819, 14.675], [4.537, 1.06, 21.858], [7.388, 6.31, 23.871], [4.578, 9.811, 23.815], [9.23, 10.49, 15.92], [4.537, 4.694, 19.786], [8.532, 1.06, 23.439], [10.672, 9.805, 20.121], [4.578, 6.307, 23.811], [8.537, 8.059, 23.442], [1.821, 8.059, 22.052], [3.283, 4.558, 23.442], [7.385, 2.812, 23.869], [7.068, 8.058, 22.054], [5.948, 2.811, 22.341], [7.387, 9.808, 23.868], [9.928, 1.088, 19.658], [8.602, 6.212, 19.472], [5.949, 9.809, 22.342], [5.509, 2.943, 20.263], [5.39, 0.843, 18.27], [0.698, 2.81, 22.338], [5.949, 4.365, 18.231], [8.535, 4.56, 23.441], [1.812, 1.059, 22.051], [10.648, 5.803, 15.909], [0.7, 6.311, 22.342], [0.649, 7.597, 18.118], [6.805, 9.856, 18.486], [4.543, 8.065, 21.86], [4.575, 2.809, 23.81], [6.999, 2.872, 14.262], [1.903, 0.191, 16.521], [3.802, 2.744, 15.697], [5.888, 6.228, 20.124], [8.467, 3.705, 13.545], [4.177, 5.793, 16.123], [6.002, 6.006, 16.196], [0.343, 2.924, 20.116], [9.447, 4.825, 14.629], [7.266, 2.217, 16.797], [2.129, 5.021, 12.482], [7.746, 1.292, 15.298], [1.117, 2.848, 15.953], [3.796, 8.309, 14.451], [3.488, 2.373, 16.969], [7.596, 4.976, 12.345], [6.75, 10.041, 16.341], [1.474, 5.547, 14.026], [0.424, 1.088, 15.801], [3.876, 6.963, 14.684], [8.708, 6.428, 16.845], [4.879, 9.106, 14.638], [9.707, 4.636, 19.783], [0.522, 4.79, 11.539], [2.617, 8.815, 14.068], [6.895, 0.157, 13.969]]}, "run_times": ["melt and quench of 2 cells with the learned potential PET-MAD, 64 runs (170 atoms): 2,229 to 7,857 s each on 4 vCPUs (AMD EPYC, Intel Xeon).", "r²SCAN relaxation, 128 runs (170 atoms): 117 to 1,176 s each on 16 vCPUs (AMD EPYC, Intel Xeon).", "HSE06 single point, 4 runs (170 atoms): 427 to 1,407 s each on 16 vCPUs (AMD EPYC, Intel Xeon)."]}